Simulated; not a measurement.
{"formula": "KCeVS4", "space_group": "P2_1/m", "property": "Bader charges", "method": {"name": "r²SCAN+rVV10, with Bader's analysis of the density", "program": "our DFT code", "known_error": "In our tests on over 100 crystals, our DFT code's and VASP's mean charges of an element differed by 0.01 e in the median, and by about 0.3 e at most, in perchlorates, where our DFT code's match a calculation with all the electrons."}, "notes": ["A Bader charge is not an oxidation state: in a salt it's usually smaller, and in an alloy it also counts how the atoms share the space.", "Our own script averages the atoms' charges, and gives any maximum of the density on a bond between two like atoms of a non-metal or metalloid to those atoms.", "Electrons between the atoms, as in an electride, count as an atom's unless the density has a maximum there.", "The remaining notes are on the crystal's structure and ground state.", "r²SCAN leaves the 4f electron of trivalent Ce at the Fermi level, which can make an insulator a metal. A partly filled 4f shell has several states in r²SCAN, and a calculation can end in one that is up to 0.1 eV per atom above the lowest.", "Without a U, r²SCAN+rVV10 can turn an insulating sulfide or selenide with moments into a metal, as r²SCAN did GaV₄S₈ in our tests, though most such metals had no gap in HSE06 either.", "r²SCAN+rVV10 can give a metal moments that are too large, or that the real one lacks, and can choose the wrong order."], "caution": "The crystal's structure or ground state is in some doubt; see the notes after the results.", "values": {"mean_charges_e": {"K": 0.84, "Ce": 1.9, "V": 1.53, "S": -1.07}, "mean_basin_volumes_Å3": {"K": 21.2, "Ce": 20.1, "V": 10.1, "S": 31.3}}, "structure": {"cell": {"a": 6.697, "b": 6.431, "c": 8.618, "beta": 107.99}, "sites": [["K", "2e", 0.2216, 0.25, 0.4334], ["Ce", "2e", 0.2629, 0.25, 0.946], ["V", "2e", 0.7129, 0.25, 0.81], ["S", "2e", 0.9078, 0.25, 0.0689], ["S", "2e", 0.9167, 0.25, 0.6546], ["S", "4f", 0.4897, 0.5084, 0.7754]], "relaxed_in": "r²SCAN+rVV10", "starting_structure": "a calculated one from the Alexandria database"}, "ground_state": {"method": "r²SCAN+rVV10", "program": "our DFT code", "energy_above_hull_meV_per_atom": 78, "magnetic_order": "ferromagnetic", "kind_of_order_is_decided_in_this_method": false}, "notes_on_the_results": {"notes": ["The remaining notes are on the crystal's structure and ground state.", "The magnetic order is undecided, since the lowest states are too close to rank with confidence."]}, "run_times": {"this_property": ["Our DFT code, r²SCAN+rVV10 single point with Bader charges (14 atoms, 240 k-points, spin-polarised): 4.4 min on 16 vCPUs (Intel Xeon)."]}}